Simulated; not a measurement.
{"material": "amorphous Al₆₅Y₂₇Si₈ oxynitride with 11% N", "family": "amorphous high-κ oxides", "design": {"base": "Al", "second": "Y", "second_percent": 27, "third": "Si", "third_percent": 8, "fourth": null, "fourth_percent": 0, "nitrogen": 11}, "nominal_atomic_percent": {"Al": 26.43, "N": 6.53, "O": 52.82, "Si": 3.25, "Y": 10.98}, "method": "One cell of this glass, which learned potentials quenched from the melt and DFT then relaxed. One cell's values scatter about the glass's. Springs kept the hot anions from pairing. So fast a quench leaves more disorder than a real glass has, and the composition may really crystallise or unmix. VASP then calculated the cells in r²SCAN+rVV10 at one k-point, without spin. A cell counts as relaxed if no force is over 0.15 eV/Å. A learned potential proposes how the ions follow a strain or a field, and directions in which it slides are pinned. That can leave one cell's modulus a fifth too high. The moduli are Voigt's averages, an upper bound. Neighbours are counted within 1.32 times the cation's usual distance to its three nearest anions, and their means are over the cations. The mean bond length averages each kind of bond's median. The formation energy is from the elements' crystals and molecules, whose runs had their own cutoff and k-meshes, with no correction. The electrons' responses are plain r²SCAN's. The spectrum is of independent electrons on a finer mesh, with the empty bands raised by HSE06's shift. Tauc's line is fitted where α is 30,000 to 200,000 per cm, and no gap is given where it ends well below the cells' lowest transitions. The index is at 633 nm, from ε∞ in a finite field, with that spectrum's dispersion.", "check_against_measurements": {"summary": "Against measurements on dense films and bulk glasses of oxides and oxynitrides, this method's mean error, and its root-mean-square error in a change, were: density 1% low and 5% (45 cases); Young's modulus 18% low and 21% (29 cases); index 1% high and 3% (34 cases); dielectric constant κ 3% low and 37% (76 cases); Tauc gap 13% low and 23% (31 cases, and 1 with no value). Over amorphous materials of all sorts, they were 1% high and 2% for 50 bond lengths, and 1% high and 13% for 53 coordination numbers. No formation energy or thermal conductivity was compared.", "properties": {"density": {"bar": "met", "least_change_taken_as_resolved": "12%"}, "Young's modulus": {"bar": "missed, with an error in a change of 21% (23% among films), against a bar of 11% and 64% for predicting no change", "least_change_taken_as_resolved": "26%"}, "refractive index": {"bar": "missed, with an error in a change of 4.1% among films, against a bar of 3.5% and 19% for predicting no change", "least_change_taken_as_resolved": "7%"}, "dielectric constant κ": {"bar": "missed, with an error in a change of 37% (45% among films), against a bar of 15% and 90% for predicting no change", "least_change_taken_as_resolved": "57%"}, "Tauc gap": {"bar": "missed, with an error in a change of 23%, against a bar of 9% and 39% for predicting no change", "least_change_taken_as_resolved": "26%"}, "mean bond length": {"bar": "missed, with an error in a change of 2.7% among films, against a bar of 2% and 22% for predicting no change", "least_change_taken_as_resolved": "4%"}, "mean coordination number": {"bar": "missed, with an error in a change of 13% (15% among films), against a bar of 10% and 69% for predicting no change", "least_change_taken_as_resolved": "17%"}}}, "atoms_in_the_cell": {"Al": 27, "N": 6, "O": 54, "Si": 3, "Y": 11}, "density_g_per_cm3": 3.644, "youngs_modulus_gpa": 122.677, "mean_coordination": 4.78, "mean_bond_length_angstrom": 1.974, "formation_energy_ev_per_atom": -3.144, "static_dielectric_constant": 10.113, "refractive_index": 1.791, "tauc_gap_ev": 4.764, "bulk_modulus_gpa": 103.121, "shear_modulus_gpa": 47.121, "electronic_dielectric_constant": 3.135, "hse06_gap_between_levels_at_gamma_ev": 4.63, "failures": [], "structure_from_the_learned_potential": {"cubic_cell_side_angstrom": 10.777, "positions_angstrom": {"Al": [[5.531, 9.698, 2.303], [1.998, 4.911, 6.836], [5.129, 6.243, 9.9], [2.065, 4.894, 9.984], [0.385, 6.684, 0.58], [3.63, 9.992, 6.453], [1.159, 9.611, 5.201], [10.215, 4.495, 8.897], [3.709, 7.931, 3.995], [6.617, 6.538, 4.578], [8.615, 7.303, 9.992], [9.726, 3.032, 3.298], [3.372, 2.103, 6.117], [6.436, 6.905, 1.73], [9.778, 1.29, 9.859], [0.831, 7.802, 7.577], [5.181, 3.492, 0.719], [6.065, 9.043, 8.515], [3.538, 5.976, 1.668], [2.453, 10.319, 2.621], [0.358, 3.131, 5.747], [2.056, 1.901, 3.571], [6.945, 1.861, 2.846], [9.458, 0.567, 1.581], [0.11, 3.275, 0.521], [2.781, 1.68, 0.262], [7.439, 3.778, 5.2]], "N": [[7.79, 8.331, 8.653], [6.721, 2.657, 1.254], [4.856, 6.912, 0.829], [3.84, 9.214, 2.718], [6.557, 5.188, 5.853], [9.649, 3.095, 9.943]], "O": [[7.76, 6.613, 0.612], [4.109, 0.557, 5.517], [6.362, 2.824, 4.192], [2.535, 10.751, 7.58], [4.413, 2.151, 10.626], [5.943, 6.243, 8.266], [9.032, 4.135, 4.496], [0.13, 8.584, 4.173], [8.544, 0.421, 0.096], [1.166, 4.791, 8.436], [6.383, 5.71, 3.047], [10.61, 7.065, 2.249], [5.949, 4.556, 10.243], [9.789, 3.755, 7.268], [3.302, 2.754, 4.417], [7.538, 2.626, 6.587], [0.795, 4.869, 5.509], [0.563, 2.716, 3.908], [0.022, 1.441, 0.878], [2.626, 1.218, 2.016], [9.58, 9.715, 2.318], [4.07, 4.295, 1.844], [5.063, 7.323, 4.942], [5.341, 9.989, 0.588], [10.125, 7.008, 6.929], [10.04, 1.702, 5.955], [8.779, 1.536, 2.96], [5.119, 9.206, 6.93], [4.684, 8.105, 9.212], [6.5, 0.158, 3.13], [6.286, 0.026, 8.551], [3.181, 6.36, 3.356], [1.885, 3.217, 0.029], [2.19, 6.447, 0.531], [2.53, 0.081, 10.234], [3.764, 4.891, 6.394], [0.159, 0.14, 9.049], [4.723, 2.304, 7.203], [2.787, 8.811, 5.379], [1.321, 9.251, 1.763], [6.666, 8.38, 2.696], [7.93, 10.288, 5.962], [1.626, 0.164, 4.105], [2.09, 6.76, 7.005], [8.161, 7.349, 4.913], [0.26, 5.091, 10.668], [1.695, 8.688, 8.959], [8.817, 5.646, 9.145], [1.872, 2.867, 6.64], [3.671, 5.299, 9.283], [8.807, 1.217, 8.27], [9.837, 3.915, 1.832], [10.239, 7.772, 10.385], [0.374, 9.353, 6.715]], "Si": [[1.675, 10.34, 8.91], [0.033, 8.656, 2.517], [9.062, 2.293, 7.092]], "Y": [[5.317, 4.165, 7.901], [4.568, 4.526, 4.178], [6.353, 0.868, 10.529], [6.147, 0.752, 6.47], [10.235, 6.318, 4.749], [7.958, 6.482, 7.286], [8.072, 9.463, 4.025], [4.219, 7.063, 7.053], [8.094, 4.313, 0.356], [3.494, 8.694, 0.151], [9.18, 9.879, 7.682]]}}, "structure_relaxed_by_dft": {"cubic_cell_side_angstrom": 10.766, "positions_angstrom": {"Al": [[5.539, 9.689, 2.287], [1.998, 4.898, 6.828], [5.115, 6.236, 9.88], [2.062, 4.89, 9.966], [0.382, 6.672, 0.578], [3.629, 9.978, 6.437], [1.155, 9.601, 5.202], [10.2, 4.502, 8.884], [3.713, 7.928, 3.986], [6.614, 6.524, 4.564], [8.602, 7.306, 9.978], [9.72, 3.03, 3.296], [3.364, 2.099, 6.116], [6.432, 6.896, 1.725], [9.765, 1.289, 9.864], [0.831, 7.792, 7.574], [5.183, 3.491, 0.714], [6.043, 9.047, 8.515], [3.532, 5.963, 1.669], [2.46, 10.313, 2.617], [0.339, 3.12, 5.756], [2.046, 1.897, 3.571], [6.944, 1.853, 2.854], [9.45, 0.562, 1.588], [0.106, 3.277, 0.513], [2.782, 1.685, 0.265], [7.432, 3.771, 5.207]], "N": [[7.774, 8.347, 8.662], [6.726, 2.673, 1.268], [4.852, 6.894, 0.826], [3.848, 9.208, 2.704], [6.54, 5.181, 5.845], [9.623, 3.097, 9.927]], "O": [[7.761, 6.613, 0.614], [4.11, 0.558, 5.506], [6.362, 2.794, 4.215], [2.531, 10.735, 7.564], [4.415, 2.149, 10.62], [5.942, 6.252, 8.253], [9.027, 4.114, 4.508], [0.132, 8.576, 4.169], [8.536, 0.401, 0.105], [1.161, 4.783, 8.421], [6.384, 5.693, 3.033], [10.6, 7.058, 2.243], [5.951, 4.541, 10.214], [9.79, 3.747, 7.258], [3.293, 2.75, 4.416], [7.514, 2.645, 6.621], [0.796, 4.855, 5.499], [0.555, 2.702, 3.922], [0.013, 1.444, 0.87], [2.624, 1.223, 2.015], [9.569, 9.705, 2.321], [4.065, 4.284, 1.84], [5.075, 7.332, 4.931], [5.353, 9.979, 0.569], [10.117, 6.997, 6.923], [10.013, 1.679, 5.971], [8.778, 1.536, 2.96], [5.11, 9.188, 6.923], [4.667, 8.095, 9.2], [6.506, 0.15, 3.126], [6.257, 0.037, 8.533], [3.179, 6.357, 3.354], [1.881, 3.218, 0.027], [2.185, 6.434, 0.538], [2.523, 0.093, 10.225], [3.759, 4.873, 6.382], [0.158, 0.16, 9.03], [4.714, 2.307, 7.197], [2.78, 8.799, 5.365], [1.325, 9.249, 1.758], [6.665, 8.367, 2.689], [7.918, 10.27, 5.963], [1.623, 0.164, 4.103], [2.082, 6.746, 6.995], [8.161, 7.33, 4.898], [0.252, 5.087, 10.64], [1.682, 8.684, 8.958], [8.806, 5.655, 9.121], [1.86, 2.852, 6.641], [3.66, 5.301, 9.268], [8.768, 1.217, 8.288], [9.849, 3.923, 1.839], [10.233, 7.76, 10.367], [0.37, 9.342, 6.716]], "Si": [[1.672, 10.338, 8.902], [0.038, 8.651, 2.512], [9.041, 2.291, 7.11]], "Y": [[5.372, 4.16, 7.858], [4.561, 4.513, 4.167], [6.356, 0.878, 10.501], [6.14, 0.758, 6.452], [10.235, 6.307, 4.738], [7.948, 6.509, 7.266], [8.068, 9.443, 4.032], [4.212, 7.05, 7.044], [8.093, 4.325, 0.367], [3.489, 8.676, 0.157], [9.175, 9.881, 7.684]]}}, "run_times": ["melt and quench on the learned potential PET-MAD-S 1.6 (with VASP's single points, to correct its pressure), 6 runs (98 to 101 atoms): 5,494 to 8,224 s each on 4 vCPUs (AMD EPYC).", "r²SCAN+rVV10 relaxation in VASP, 6 runs (98 to 101 atoms): 185 to 381 s each on 16 vCPUs (AMD EPYC, Intel Xeon).", "r²SCAN response to a field in VASP, 4 runs (98 to 101 atoms): 1,106 to 2,168 s each on 16 vCPUs (AMD EPYC, Intel Xeon).", "r²SCAN+rVV10 force constants in VASP, 4 runs (98 to 101 atoms): 488 to 614 s each on 16 vCPUs (AMD EPYC).", "r²SCAN+rVV10 elastic constants in VASP, 6 runs (98 to 101 atoms): 648 to 1,317 s each on 16 vCPUs (AMD EPYC, Intel Xeon).", "HSE06 levels in VASP, 4 runs (98 to 101 atoms): 112 to 220 s each on 16 vCPUs (AMD EPYC, Intel Xeon).", "r²SCAN optical spectrum in VASP, 4 runs (98 to 101 atoms): 384 to 833 s each on 16 vCPUs (AMD EPYC, Intel Xeon)."]}